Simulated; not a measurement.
{"formula": "Na2PuSnS4", "space_group": "P2/m", "property": "Mössbauer parameters", "of": {"nucleus": "119Sn"}, "method": {"name": "r²SCAN", "program": "dft", "known_error": "In our tests its isomer shifts missed 27 measured ones by 0.12 mm/s on average, and its splittings were typically a quarter off, and too large for tin(II)."}, "notes": ["The parameters are for atoms at rest. Velocities are for the γ ray of 23.87 keV. The splitting has the sign of eQVzz, for the excited level's tabulated quadrupole moment Q of −132 mb (Stone, IAEA, INDC(NDS)-0833, 2021).", "The hyperfine field rests on the calculated magnetic order, leaves out its orbital and dipolar parts, and isn't given as a value. At Sb in Pd₂MnSb it was 15% too large (Phys. Rev. C 13, OSTI 7362589).", "The isomer shift is against CaSnO₃ or SnO₂, from the density at the nucleus by a straight line that is fitted to the measured shifts of 27 sites. How well it ranks similar crystals hasn't been tested.", "Spin–orbit coupling is left out, which can move the gradients at and beside Pu and Sn. In our tests it moved some heavy elements' by next to nothing, and Bi's in Bi₂Se₃ by over half.", "The gradients are those of the magnetic state, whose order, uneven filling of the orbitals or slight distortion can give a site a gradient or an asymmetry that the structure's symmetry forbids.", "The remaining notes are on the crystal's structure and ground state.", "A partly filled 5f shell has several states in r²SCAN, and a calculation can end in one that is up to 0.1 eV per atom above the lowest, with another gap and another ranking of the magnetic orders.", "r²SCAN puts the filled 5f levels of plutonium too high and the empty ones too low, which can close a gap.", "r²SCAN can give a metal moments that are too large, or that the real one lacks, and can choose the wrong order."], "caution": "The crystal's structure or ground state is in some doubt; see the notes after the results.", "structure": {"cell": {"a": 6.964, "b": 4.021, "c": 7.003, "beta": 109.2}, "sites": [["Na", "1a", 0, 0, 0], ["Na", "1f", 0, 0.5, 0.5], ["Pu", "1e", 0.5, 0.5, 0], ["Sn", "1g", 0.5, 0, 0.5], ["S", "2m", 0.271, 0, 0.7523], ["S", "2n", 0.2722, 0.5, 0.2574]], "relaxed_in": "r²SCAN", "starting_structure": "a calculated one from the Alexandria database"}, "values": {"sites": {"Sn": {"isomer_shift_mm_per_s": 2.9, "quadrupole_splitting_mm_per_s": -0.12, "Vzz_1e21_V_per_m2": 1.43, "asymmetry": 0.26, "Vzz_axis": "at 77° to its shortest bond (to S)", "contact_hyperfine_field_T": null}}}, "ground_state": {"method": "r²SCAN", "program": "dft", "energy_above_hull_meV_per_atom": 47, "magnetic_order": "antiferromagnetic"}, "notes_on_the_results": {"notes": ["At Sn the calculation gives a contact hyperfine field of zero.", "By Löwdin's projections, Sn's valence shell holds 1.62 s and 1.73 p electrons, of which the p orbital along the axis of Vzz holds 0.57 electrons, and the two across it 0.58 each on average. These counts move charge from anions to cations, so they compare only between sites with like neighbours, and to about 0.03 electron. In our tests an imbalance of under 0.2 electron followed the gradient poorly. In a few test crystals an s electron was worth about +3.6 mm/s of shift, and a p electron −0.4.", "The remaining notes are on the crystal's structure and ground state.", "The ground state's moments on plutonium are the spins alone, without the orbital moments that spin–orbit coupling brings. The real moments on plutonium, and their order, may be quite different, or they may vanish.", "Spin–orbit coupling takes the ground state's density of states at the Fermi level from 0.29 to 0.69 per eV per atom. So large a change may come from a sharp peak, and is then unreliable."]}, "run_times": {"this_property": ["r²SCAN single point with electric field gradients, 2 runs (16 atoms, spin-polarised): 82 s (216 k-points) and 3.1 min (512 k-points) on 16 vCPUs (Intel Xeon).", "r²SCAN single point (16 atoms, 245 k-points, spin-polarised): 51 s on 16 vCPUs (AMD EPYC).", "Together these used 85 vCPU-minutes."]}}